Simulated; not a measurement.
{"formula": "Ge3BrCl5", "space_group": "C2/m", "property": "Bader charges", "method": {"name": "r²SCAN+rVV10, with Bader's analysis of the density", "program": "our DFT code", "known_error": "In our tests on over 100 crystals, our DFT code's and VASP's mean charges of an element differed by 0.01 e in the median, and by about 0.3 e at most, in perchlorates, where our DFT code's match a calculation with all the electrons."}, "notes": ["A Bader charge is not an oxidation state: in a salt it's usually smaller, and in an alloy it also counts how the atoms share the space.", "Our own script averages the atoms' charges, and gives any maximum of the density on a bond between two like atoms of a non-metal or metalloid to those atoms.", "The remaining notes are on the crystal's structure and ground state.", "The gap of a halide in r²SCAN+rVV10 is typically 25 to 35% too narrow, by our tests."], "structure": {"cell": {"a": 12.028, "b": 8.922, "c": 10.323, "beta": 117.42}, "sites": [["Ge", "2a", 0, 0, 0], ["Ge", "2c", 0, 0, 0.5], ["Ge", "4i", 0.3342, 0, 0.3281], ["Ge", "4i", 0.3385, 0, 0.8275], ["Br", "4i", 0.1025, 0, 0.3047], ["Cl", "4g", 0, 0.2941, 0], ["Cl", "4i", 0.2435, 0, 0.0704], ["Cl", "4i", 0.4238, 0, 0.6669], ["Cl", "8j", 0.1632, 0.2032, 0.6643]], "relaxed_in": "r²SCAN+rVV10", "starting_structure": "a calculated one from the Alexandria database"}, "values": {"mean_charges_e": {"Ge": 1.17, "Br": -0.49, "Cl": -0.6}, "mean_basin_volumes_Å3": {"Ge": 17.3, "Br": 36.1, "Cl": 31.3}}, "ground_state": {"method": "r²SCAN+rVV10", "program": "our DFT code", "energy_above_hull_meV_per_atom": 79, "magnetic_order": "none"}, "run_times": {"this_property": ["Our DFT code, r²SCAN+rVV10 single point with Bader charges (18 atoms, 84 k-points): 22 s on 16 vCPUs (Intel Xeon)."]}}